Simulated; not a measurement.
{"formula": "CeTcIrSi2", "space_group": "I-4m2", "property": "magnetic ground state among collinear orders", "method": {"name": "r²SCAN", "program": "dft", "known_error": "On compounds of Ce, Yb and the actinides in our tests, it told rightly whether a magnet has a net moment or is an antiferromagnet in 29 of 41, and gave moments to 30 of 43 that have no magnetic order. Its competing phases and elements may have used any of our builds. Put on one zero, their energies agreed within 0.13 meV per atom in nine of ten, but about one magnetic run in fifty ended in another state."}, "notes": ["The moments are spins alone, and a site's is that within a sphere whose radius is about 0.4 of its atom's shortest bond.", "The values with spin–orbit coupling rest on a further run, with no atom moved and the spins started along c. All the others leave it out. A small change in Ce's spin doesn't show that the coupling matters little.", "The polarisation is averaged over about 0.1 eV.", "r²SCAN leaves the 4f electron of trivalent Ce at the Fermi level, which can make an insulator a metal. A partly filled 4f shell has several states in r²SCAN, and a calculation can end in one that is up to 0.1 eV per atom above the lowest.", "r²SCAN can give a metal moments that are too large, or that the real one lacks, and can choose the wrong order.", "The moment on Ce is the spin alone, without the orbital moment, which opposes the spin and is usually larger."], "caution": "Some of these results are doubtful; see the notes after them.", "values": {"magnetic_order": "ferromagnetic", "kind_of_order_is_decided_in_this_method": true, "net_moment_μB_per_formula_unit": 1.05, "magnetisation_T": 0.14, "site_moments_μB": {"Ce": 0.84}, "spin_polarisation_at_fermi_level_percent": 28, "with_spin_orbit": {"sizes_of_spin_moments_μB": {"Ce": 0.81}, "net_spin_moment_μB_per_formula_unit": 1.05}, "without_it_on_the_same_k_points": {"sizes_of_spin_moments_μB": {"Ce": 0.85}, "net_spin_moment_μB_per_formula_unit": 1.11}, "list_of_orders": [{"order": "parallel spins", "energy_meV_per_magnetic_atom": 0}, {"order": "spins opposed in all of the Ce–Ce pairs at 4.22 Å and half at 5.72 Å", "energy_meV_per_magnetic_atom": 17.8}, {"order": "spins opposed in none of the Ce–Ce pairs at 4.22 Å and all at 5.72 Å", "energy_meV_per_magnetic_atom": 23}, {"order": "spins opposed in none of the Ce–Ce pairs at 4.22 Å and half at 5.72 Å", "energy_meV_per_magnetic_atom": 28}]}, "structure": {"cell": {"a": 4.223, "c": 9.752}, "sites": [["Ce", "2a", 0, 0, 0], ["Tc", "2c", 0, 0.5, 0.25], ["Ir", "2d", 0, 0.5, 0.75], ["Si", "4e", 0, 0, 0.3672]], "relaxed_in": "r²SCAN", "starting_structure": "a calculated one from the Alexandria database"}, "ground_state": {"method": "r²SCAN", "program": "dft", "energy_above_hull_meV_per_atom": 0}, "notes_on_the_results": {"notes": ["By their coarse meshes of k-points, the list's energies can be several meV off.", "This is the lowest state found from six collinear starts. The list's distances and energies, per Ce, are from rougher runs with fewer k-points, on the structure relaxed from parallel spins. With the full k-points, and relaxed only where that promised a gain, the best other state lies 17.7 meV per Ce higher. The list leaves out further states, from +31 up."]}}